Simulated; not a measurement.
{"formula": "K6Hg2O", "space_group": "Fm-3m", "property": "electric field gradients and quadrupole couplings", "method": {"name": "r²SCAN", "program": "dft", "known_error": "In our tests on 74 crystals, 83 quadrupole couplings of various elements lay typically 10% from the measured ones, and within 25% four times in five, though small ones can be far off."}, "notes": ["The gradients are for atoms at rest. Vzz is the tensor's principal value of largest size. A coupling is the size of eQVzz/h, for the isotope's tabulated quadrupole moment Q (Stone, IAEA, INDC(NDS)-0833, 2021).", "Spin–orbit coupling is left out, which can move the gradients at and beside Hg. In our tests it moved some heavy elements' by next to nothing, and Bi's in Bi₂Se₃ by over half."], "caution": "The crystal's structure or ground state is in some doubt; see the notes after the results.", "values": {"sites": {"K": {"Vzz_1e21_V_per_m2": -4.12, "asymmetry": 0.0, "Vzz_axis": "along ⟨100⟩ (towards a neighbouring O)", "isotope": "39K", "quadrupole_coupling_size_MHz": 6.0, "highest_NQR_line_MHz": 3.0}, "Hg": {"Vzz_1e21_V_per_m2": 0.0}, "O": {"Vzz_1e21_V_per_m2": 0.0}}}, "structure": {"cell": {"a": 11.213}, "sites": [["K", "24e", 0.2289, 0, 0], ["Hg", "8c", 0.25, 0.25, 0.25], ["O", "4a", 0, 0, 0]], "relaxed_in": "r²SCAN", "starting_structure": "a calculated one from the Alexandria database"}, "ground_state": {"method": "r²SCAN", "program": "dft", "energy_above_hull_meV_per_atom": 38, "magnetic_order": "none"}, "notes_on_the_results": {"notes": ["Among the atoms of K, Vzz lies along 3 different directions.", "The remaining notes are on the crystal's structure and ground state.", "Spin–orbit coupling takes the ground state's density of states at the Fermi level from 0.59 to 0.43 per eV per atom. So large a change may come from a sharp peak, and is then unreliable."]}, "run_times": {"this_property": ["r²SCAN single point with electric field gradients (9 atoms, 11×11×11 k-mesh): 8 s on 16 vCPUs (Intel Xeon).", "r²SCAN single point with electric field gradients (9 atoms, 8×8×8 k-mesh): 31 s on 4 vCPUs (Intel Xeon).", "Together these used 4.2 vCPU-minutes."]}}